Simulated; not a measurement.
{"formula": "V3MoS6", "space_group": "P6_322", "property": "electric field gradients and quadrupole couplings", "method": {"name": "r²SCAN", "program": "dft", "known_error": "In our tests on 74 crystals, none a known magnet or with a U, 83 quadrupole couplings lay typically 10% from the measured ones, but small ones can be far off, and in four salts with nearly degenerate d orbitals Fe's Mössbauer splittings were mostly 1.6 to 3 times too large."}, "notes": ["The gradients are for atoms at rest. Vzz is the tensor's principal value of largest size. A coupling is the size of eQVzz/h, for the isotope's tabulated quadrupole moment Q (Stone, IAEA, INDC(NDS)-0833, 2021). A site's number counts its element's sites in the structure's order.", "The remaining notes are on the crystal's structure and ground state.", "r²SCAN can give a metal moments that are too large, or that the real one lacks, and can choose the wrong order."], "caution": "Some of these results are doubtful; see the notes after them.", "structure": {"cell": {"a": 5.575, "c": 12.04}, "sites": [["Mo", "2c", "1/3", "2/3", 0.25], ["V", "2a", 0, 0, 0], ["V", "4f", "1/3", "2/3", 0.5017], ["S", "12i", 0.0014, 0.334, 0.1212]], "relaxed_in": "r²SCAN", "starting_structure": "a guess, made by putting other elements into a known structure and scaling its cell"}, "values": {"sites": {"Mo": {"Vzz_1e21_V_per_m2": 7.68, "asymmetry": 0.96, "isotope": "95Mo", "quadrupole_coupling_size_MHz": 4.09, "highest_NQR_line_MHz": 1.09}, "V1": {"Vzz_1e21_V_per_m2": -2.54, "asymmetry": 0.32, "Vzz_axis": "at 47° to its shortest bond (to S)", "isotope": "51V", "quadrupole_coupling_size_MHz": 3.2, "highest_NQR_line_MHz": 0.679}, "V2": {"Vzz_1e21_V_per_m2": -2.72, "asymmetry": 0.39, "Vzz_axis": "along c", "isotope": "51V", "quadrupole_coupling_size_MHz": 3.42, "highest_NQR_line_MHz": 0.722}, "S": {"Vzz_1e21_V_per_m2": 1.9, "asymmetry": 0.31, "isotope": "33S", "quadrupole_coupling_size_MHz": 3.18, "highest_NQR_line_MHz": 1.62}}}, "ground_state": {"method": "r²SCAN", "program": "dft", "energy_above_hull_meV_per_atom": 183, "magnetic_order": "antiferromagnetic"}, "notes_on_the_results": {"notes": ["By Löwdin's projections, V1's d orbitals hold 3.95 electrons, and dxy + dx²−y² − (dxz + dyz)/2 − dz² is +0.01, with z along the axis of Vzz; V2's d orbitals hold 3.94 electrons, and dxy + dx²−y² − (dxz + dyz)/2 − dz² is −0.02, with z along the axis of Vzz. These counts move charge from anions to cations, so they compare only between sites with like neighbours, and to about 0.03 electron. A positive imbalance makes Vzz more positive, but uneven p orbitals, which aren't counted, often outweigh it.", "At Mo and S, a coarser mesh of k-points may change the gradient by up to a quarter, or by 0.04 × 10²¹ V/m² where it is small.", "The gradients are those of the magnetic state, whose order, uneven filling of the orbitals or slight distortion can give a site a gradient or an asymmetry that the structure's symmetry forbids. Where it makes a site's atoms differ, the largest is given. Vzz runs from +1.65 to +1.90 at S. An NQR line leaves out the hyperfine field of that order, which would split it.", "Where the asymmetry is near 1, Vzz's sign and axis say little.", "The remaining notes are on the crystal's structure and ground state.", "The ground state's bands, in r²SCAN, touch or overlap only slightly, and that functional can close a real gap."]}, "run_times": {"this_property": ["r²SCAN single point with electric field gradients, 2 runs (40 atoms, spin-polarised): 6.5 min (90 k-points) and 9.4 min (168 k-points) on 16 vCPUs (Intel Xeon).", "r²SCAN single point (40 atoms, 200 k-points, spin-polarised): 7.7 min on 16 vCPUs (AMD EPYC).", "Together these used 6.3 vCPU-hours."]}}